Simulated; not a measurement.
{"formula": "BaSrCaWO6", "space_group": "P-1", "property": "spin–orbit splittings at the band edges", "method": {"name": "r²SCAN with spin–orbit coupling", "program": "dft", "known_error": "In our tests on 11 semiconductors with no atom heavier than tellurium, r²SCAN's split-off energies were typically 5% under the measured ones (in Carrier and Wei, arXiv:cond-mat/0403409), while its gaps are usually too narrow, and its spin splittings have had only one test against measurement (Sakano et al., arXiv:1205.3005)."}, "notes": ["The bands, and so the gap, were made self-consistent with spin–orbit coupling, with no atom moved.", "The crystal has an inversion, which with time reversal keeps every level twofold, so no band's spins are split.", "Coordinates of k are in the reciprocal axes of the conventional cell.", "The remaining notes are on the crystal's structure and ground state.", "In a wide-gap oxide of Ti, V, Nb, Ta, Mo or W, the gap in r²SCAN is typically 0 to 15% below the measured edge of absorption, by our tests."], "structure": {"cell": {"a": 5.884, "b": 5.885, "c": 8.31, "alpha": 90.38, "beta": 90.29, "gamma": 89.8}, "sites": [["Ba", "2i", 0.004, 0.5146, 0.7498], ["Sr", "2i", 0.498, 0.0227, 0.7505], ["Ca", "1a", 0, 0, 0], ["Ca", "1h", 0.5, 0.5, 0.5], ["W", "1b", 0, 0, 0.5], ["W", "1e", 0.5, 0.5, 0], ["O", "2i", 0.0675, -0.0166, 0.2731], ["O", "2i", 0.2053, 0.2516, 0.5217], ["O", "2i", 0.2432, 0.3003, 0.985], ["O", "2i", 0.2518, 0.7982, 0.5439], ["O", "2i", 0.3077, 0.7606, 0.9581], ["O", "2i", 0.4515, 0.5401, 0.2274]], "relaxed_in": "r²SCAN", "starting_structure": "a calculated one from the Materials Project"}, "values": {"r²SCAN_gap_without_the_coupling_eV": 3.49, "r²SCAN_gap_with_the_coupling_eV": 3.47, "valence_top_at": "near k = (0.33, −0.33, 0)", "conduction_bottom_at": "Γ", "valence_spin_splitting_meV": 0, "valence_spin_splitting_coefficient_α_eV_Å": 0, "conduction_spin_splitting_meV": 0, "conduction_spin_splitting_coefficient_α_eV_Å": 0}, "ground_state": {"method": "r²SCAN", "program": "dft", "energy_above_hull_meV_per_atom": 14, "magnetic_order": "none"}, "notes_on_the_results": {"notes": ["Without the coupling, neither edge is a threefold level that lies clear of the other bands, so no split-off energy is given."]}, "run_times": {"this_property": ["r²SCAN+SOC single point with band energies (20 atoms, 36 k-points, with a search for the band edges over many further k-points): 21 s on 16 vCPUs (AMD EPYC)."]}}